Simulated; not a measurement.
{"formula": "Sc7Au2Se2", "space_group": "Imm2", "property": "Mössbauer parameters", "of": {"nucleus": "197Au"}, "method": {"name": "r²SCAN", "program": "dft", "known_error": "Those of linear gold(I) were 11 to 38% too small, and those of square-planar gold(III) up to 1.9 mm/s off, most of all where the measured one is near zero. These runs use the DFT code's usual PAW data, as the ground state did."}, "notes": ["The hyperfine field rests on the calculated magnetic order, leaves out its orbital and dipolar parts, which can be as large, and isn't given as a value. It has hardly been tested at this nucleus, and may be several times off.", "Spin–orbit coupling is left out, which can move the gradients at and beside Au. In our tests it moved some heavy elements' by next to nothing, and Bi's in Bi₂Se₃ by over half.", "The gradients are those of the magnetic state, whose order, uneven filling of the orbitals or slight distortion can give a site a gradient or an asymmetry that the structure's symmetry forbids.", "The line was fitted to shifts from −1.47 to +2.45 mm/s, so one outside that range may be further off."], "caution": "The crystal's structure or ground state is in some doubt; see the notes after the results.", "values": {"sites": {"Au": {"isomer_shift_mm_per_s": null, "quadrupole_splitting_mm_per_s": 2.4, "Vzz_1e21_V_per_m2": 21.7, "asymmetry": 0.52, "Vzz_axis": "along a", "contact_hyperfine_field_T": null}}}, "structure": {"cell": {"a": 3.766, "b": 13.989, "c": 8.887}, "sites": [["Sc", "2a", 0, 0, 0], ["Sc", "4d", 0, 0.1178, 0.4057], ["Sc", "4d", 0, 0.3187, 0.6231], ["Sc", "4d", 0, 0.3661, 0.2508], ["Au", "4d", 0, 0.2363, 0.9226], ["Se", "2a", 0, 0, 0.6568], ["Se", "2b", 0, 0.5, 0.7516]], "relaxed_in": "r²SCAN", "starting_structure": "a calculated one, made by putting other elements into a structure from the Materials Project or the Crystallography Open Database and relaxing it with the learned potential PET-OMat"}, "ground_state": {"method": "r²SCAN", "program": "dft", "energy_above_hull_meV_per_atom": 32, "magnetic_order": "ferromagnetic", "kind_of_order_is_decided_in_this_method": false}, "notes_on_the_results": {"notes": ["The parameters are for atoms at rest. Velocities are for the γ ray of 77.3 keV. The splitting has the sign of eQVzz, for the ground level's tabulated quadrupole moment Q of +547 mb (Stone, IAEA, INDC(NDS)-0833, 2021).", "At Au the isomer shift comes out as +7.21 mm/s.", "At Au the calculation gives a contact hyperfine field of −10.8 T, counted as positive along the crystal's net spin moment.", "By Löwdin's projections in the DFT code, Au's d orbitals hold 9.49 electrons, and dxy + dx²−y² − (dxz + dyz)/2 − dz² is +0.01, with z along the axis of Vzz. These counts move charge from anions to cations, so they compare only between sites with like neighbours, and to about 0.03 electron. A positive imbalance makes Vzz more positive, but uneven p orbitals, which aren't counted, often outweigh it.", "The isomer shift is against a source in Pt, from the density at the nucleus by a straight line that is fitted to the measured shifts of 12 sites. It misses those by nearly a fifth of their range, so the shift isn't given as a value.", "The remaining notes are on the crystal's structure and ground state.", "The magnetic order is undecided, since the lowest states are too close to rank with confidence. DFT often gives a metal weak moments that the real one lacks, so this one's may not be real."]}, "run_times": {"this_property": ["r²SCAN single point with electric field gradients (11 atoms, 864 k-points, spin-polarised): 1.7 min on 16 vCPUs (Intel Xeon).", "r²SCAN single point with electric field gradients on a coarser k-mesh as a check (11 atoms, 432 k-points, spin-polarised): 7.7 min on 4 vCPUs (Intel Xeon).", "r²SCAN single point (11 atoms, 540 k-points, spin-polarised): 73 s on 16 vCPUs (AMD EPYC).", "Together these used 78 vCPU-minutes."]}}